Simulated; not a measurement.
{"formula": "K2SrCeTe4", "space_group": "P2/m", "property": "effective masses", "method": {"name": "r²SCAN+rVV10 without spin–orbit coupling or phonons, as the bare bands' conductivity masses, averaged over each edge's carriers at 300 K", "program": "The DFT code and BoltzTraP2 26.3.1"}, "notes": ["A carrier's mass is the harmonic mean over directions.", "The distance to the next band is the least at one k-point, among the states within 0.1 eV of the edge.", "A density-of-states mass gives the effective density of states at 300 K, and can lie under the conductivity mass where a band isn't parabolic.", "Spin–orbit coupling on its heavy atoms can change the masses markedly.", "Values are capped at 50 mₑ. A heavier mass is only rough, and the interpolation's noise can make it far too light.", "Coordinates of k are in the reciprocal axes of the conventional cell.", "The remaining notes are on the crystal's structure and ground state.", "r²SCAN leaves the 4f electron of trivalent Ce at the Fermi level, which can make an insulator a metal. A partly filled 4f shell has several states in r²SCAN, and a calculation can end in one that is up to 0.1 eV per atom above the lowest.", "Without spin–orbit coupling, a narrow gap in r²SCAN+rVV10 of a compound of Sb, Te, Hg or Tl can be too wide as well as too narrow.", "With spin–orbit coupling a gap in r²SCAN+rVV10 is usually too narrow, so it needn't be nearer the real one than the gap without."], "caution": "Some of these results are doubtful; see the notes after them.", "values": {"electron_mass_mₑ": 32, "electron_masses_by_direction_mₑ": {"along b": 11, "at 17° from [101]": "over 50", "at 14° from [10−1]": "over 50"}, "electron_density_of_states_mass_mₑ": 27, "effective_density_of_conduction_states_at_300_K_per_cm3": 3.6e+21, "conduction_bottom_at": "zone-boundary point k = (0, 0.5, 0.5)", "distance_to_the_next_conduction_band_eV": 0.0, "hole_mass_mₑ": 1.1, "hole_masses_by_direction_mₑ": {"along b": 0.63, "at 10° from the normal to the bc plane": 1.3, "at 10° from c": 4.0}, "hole_density_of_states_mass_mₑ": 1.8, "effective_density_of_valence_states_at_300_K_per_cm3": 5.8e+19, "valence_top_at": "Γ", "distance_to_the_next_valence_band_eV": 0.0}, "structure": {"cell": {"a": 8.055, "b": 4.659, "c": 8.475, "beta": 108.25}, "sites": [["K", "1a", 0, 0, 0], ["K", "1e", 0.5, 0.5, 0], ["Sr", "1f", 0, 0.5, 0.5], ["Ce", "1g", 0.5, 0, 0.5], ["Te", "2m", 0.2608, 0, 0.7191], ["Te", "2n", 0.2786, 0.5, 0.2864]], "relaxed_in": "r²SCAN+rVV10", "starting_structure": "a calculated one from the Alexandria database"}, "ground_state": {"method": "r²SCAN+rVV10", "program": "dft", "energy_above_hull_meV_per_atom": 43, "magnetic_order": "none"}, "notes_on_the_results": {"notes": ["Electrons, whose edge lies at the zone-boundary point k = (0, 0.5, 0.5): 11.0 mₑ along b, 800 at 17° from [101] and over 1500 at 14° from [10−1], with a harmonic mean of 32.4. Their density-of-states mass, with all bands and valleys, is 27.2 mₑ. At the edge's own wavevector, the next band lies 0.04 eV higher. Among the states within 0.1 eV of the edge, that vertical distance falls to zero.", "HSE06 puts the conduction bottom at zone-boundary point k = (0.5, 0.5, 0), so the electrons' masses may differ from these.", "The conduction band may be cerium's 4f, which r²SCAN misplaces.", "The remaining notes are on the crystal's structure and ground state.", "Its Ce comes out tetravalent, with no moment, which is doubtful in a compound without N, O, F or Cl: in our tests Ce was trivalent in all 30 such compounds that had a gap and a measured structure, though most of their formulas ask for that. So the real crystal, if it exists, may have moments on Ce, and then a narrower gap or none, whatever the method's usual error."], "on_the_method": {"known_error": "We have no test on bands as narrow as its electrons', whose masses depend strongly on the functional, and whose real carriers often hop as small polarons."}}, "run_times": {"this_property": ["r²SCAN+rVV10 single point with band energies, 6 runs (8 atoms, 80 k-points): from 7 s (bands at 52 k-points) to 28 s (bands at 320 k-points) on 16 vCPUs (Intel Xeon), summing to 1.8 min.", "r²SCAN+rVV10 single point with band energies (8 atoms, 80 k-points, bands at 1 k-point): 18 s on 4 vCPUs (Intel Xeon).", "BoltzTraP2, band interpolation and Boltzmann transport (8 atoms, 11 bands, 769 irreducible k-points): 24 s on 4 vCPUs (AMD EPYC).", "Together these used 31 vCPU-minutes."]}}